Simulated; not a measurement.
{"formula": "AlCrTaO6", "space_group": "P4_2nm", "property": "relaxed structure and formation energy", "method": {"name": "r²SCAN+U (U = 1 eV on Cr)", "program": "dft", "known_error": "On oxides and halides with a U in our tests, it missed measured formation enthalpies by 0.03 eV per atom and volumes by 1% on average. Its competing phases and elements may have used any of our builds. Put on one zero, their energies agreed within 0.13 meV per atom in nine of ten, but about one magnetic run in fifty ended in another state."}, "notes": ["A learned potential took the relaxation's first steps, and DFT finished it. No distortion of lower symmetry was looked for, except any that an order of spins or orbitals brings, so the crystal may be unstable against one.", "The values with spin–orbit coupling rest on a further run, with no atom moved and the spins started along c. All the others leave it out.", "The hull is built from a list of measured and predicted phases of these elements, in the same method. Most of those were relaxed by a learned potential and then loosely by DFT, which in a few left the potential's cell as it was.", "The energies of the metals with a U, and of O₂, F₂ and Cl₂, each have a shift that is fitted to measured formation enthalpies.", "A label such as O1 counts that element's sites, in the structure's order.", "The formation energy is relative to fcc Al, Cr's fitted energy, bcc Ta and O₂'s fitted energy.", "Our list of phases has no other structure of this formula, so none was compared.", "r²SCAN+U can choose the wrong magnetic order, or give one to a crystal that really has none."], "caution": "Some of these results are doubtful; see the notes after them.", "values": {"formation_energy_eV_per_atom": -2.839, "energy_above_hull_meV_per_atom": 59, "band_gap_eV": 0.41, "gap_is_direct": false, "least_direct_gap_eV": 0.45, "density_g_per_cm3": 6.56, "volume_Å3_per_atom": 10.01, "magnetic_order": "ferromagnetic", "kind_of_order_is_decided_in_this_method": true, "net_moment_μB_per_formula_unit": 2.0, "formation_energy_with_spin_orbit_eV_per_atom": -2.837, "band_gap_with_spin_orbit_eV": 0.41, "dimensions_of_bonding": 3, "is_polar": true, "nearest_neighbours_Å": {"Al–O": 1.9, "Cr–O": 1.9, "Ta–O": 1.95}, "neighbours": {"Al": "6 O (4 at 1.90 and 2 at 1.93 Å) [AlO₆ octahedron, angles 80 to 98°]", "Cr": "6 O (2 at 1.90, 2 at 1.91 and 2 at 1.96 Å) [CrO₆ octahedron, angles 79 to 99°]", "Ta": "6 O (2 at 1.95, 2 at 1.98 and 2 at 2.01 Å) [TaO₆ octahedron, angles 80 to 99°]", "O1": "1 Al at 1.90 Å, 1 Cr at 1.91 Å and 1 Ta at 1.98 Å", "O2": "1 Cr at 1.90 Å, 1 Al at 1.93 Å and 1 Ta at 2.01 Å", "O3": "1 Al at 1.90 Å, 1 Ta at 1.95 Å and 1 Cr at 1.96 Å"}, "shortest_distances_of_other_pairs_Å": {"Cr–Ta": 2.92, "Al–Cr": 2.93, "Al–Ta": 2.99}, "lowest_mixture_of_other_formulas": [{"formula": "AlTaO4", "space_group": "Pbcn", "share_of_atoms": 0.667, "formation_energy_eV_per_atom": -3.307, "structure_is_from": "the Materials Project"}, {"formula": "CrO2", "space_group": "P4_2/mnm", "share_of_atoms": 0.333, "formation_energy_eV_per_atom": -2.077, "structure_is_from": "the Materials Project"}], "energy_above_that_mixture_meV_per_atom": 59}, "structure": {"cell": {"a": 4.515, "c": 8.84}, "sites": [["Al", "2a", 0, 0, 0], ["Cr", "2a", 0, 0, 0.331], ["Ta", "2a", 0, 0, 0.6618], ["O", "4c", 0.1904, 0.1904, 0.165], ["O", "4c", 0.2019, 0.2019, 0.8368], ["O", "4c", 0.2029, 0.2029, 0.4971]], "relaxed_in": "r²SCAN+U (U = 1 eV on Cr)", "before_relaxation": {"source": "a calculated one from the Alexandria database", "space_group": "P4_2nm", "cell": {"a": 4.574, "c": 8.934}, "sites": [["Al", "2a", 0, 0, 0], ["Cr", "2a", 0, 0, 0.331], ["Ta", "2a", 0, 0, 0.6622], ["O", "4c", 0.1908, 0.1908, 0.1638], ["O", "4c", 0.1999, 0.1999, 0.8365], ["O", "4c", 0.2029, 0.2029, 0.4981]]}}, "notes_on_the_results": {"notes": ["Through its 6 O, Al shares edges with 1 Cr and 1 Ta, and corners with 4 Cr and 4 Ta. Through its 6 O, Cr shares edges with 1 Al and 1 Ta, and corners with 4 Al and 4 Ta. Through its 6 O, Ta shares edges with 1 Al and 1 Cr, and corners with 4 Al and 4 Cr.", "Occupations of the d shells' natural orbitals, out of 1 for each spin, with U = 1 eV on Cr: Cr, majority 0.98 × 2, 0.39 × 2, 0.38 and minority 0.32, 0.31, 0.19, 0.14, 0.10.", "The electrons with a U may settle in several states, and this is the lowest that a search found in this cell.", "The band gap is indirect, from Z to a point near k = (0.25, 0, 0). Both edges of the gap belong to the majority spin. The least direct gap within one spin lies at a point near k = (0, 0, 0.42). Here k is in the reciprocal axes of the conventional cell.", "In our tests on oxides of tetravalent or pentavalent Cr, so narrow a gap in r²SCAN with a U was typically a quarter of HSE06's. So it may be several times too narrow, though the only one that we could set against measurement was too wide."]}, "run_times": {"relaxation_and_ground_state": ["The learned potential PET-OMat, first guess at the structure, which DFT may not use (18 atoms): 9 s on 4 vCPUs (AMD EPYC).", "r²SCAN+U single point, 17 runs (18 atoms): from 11 s (100 k-points, light settings) to 39 s (75 k-points, spin-polarised) on 4 vCPUs (AMD EPYC), summing to 6.0 min.", "r²SCAN+U single point, 12 runs (spin-polarised): from 16 s (36 atoms, 75 k-points, light settings) to 61 s (72 atoms, 32 k-points, light settings) on 16 vCPUs (AMD EPYC), summing to 5.1 min.", "r²SCAN+U search for the lowest filling of the orbitals, 2 runs (18 atoms, 18 k-points, spin-polarised, light settings): 11 to 53 s each on 4 vCPUs (AMD EPYC).", "r²SCAN+U relaxation (18 atoms, 100 k-points, spin-polarised, 6 steps): 17 s on 16 vCPUs (AMD EPYC).", "r²SCAN+U single point with band energies, 3 runs (18 atoms, 256 k-points, spin-polarised): from 14 s (bands at 10 k-points) to 28 s (bands at 73 k-points) on 16 vCPUs (AMD EPYC), summing to 58 s.", "r²SCAN+U single point with band energies (18 atoms, 64 k-points, bands at 16 k-points, spin-polarised): 26 s on 4 vCPUs (AMD EPYC).", "r²SCAN+U+SOC single point with band energies (18 atoms, 64 k-points, bands at 16 k-points): 22 s on 16 vCPUs (AMD EPYC).", "Together these used 2.3 vCPU-hours."]}}